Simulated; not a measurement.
{"formula": "PaCoGeH", "space_group": "P-6m2", "property": "relaxed structure and formation energy", "method": {"name": "r²SCAN", "program": "dft", "known_error": "On compounds of Pa to Cm in our tests, with or without rVV10, it missed over 50 measured formation enthalpies by 0.07 to 0.08 eV per atom and 147 volumes by 2.2% on average. Its competing phases and elements may have used any of our builds. Put on one zero, their energies agreed within 0.13 meV per atom in nine of ten, but about one magnetic run in fifty ended in another state."}, "notes": ["A learned potential took the relaxation's first steps, and DFT finished it. No distortion of lower symmetry was looked for, except any that an order of spins or orbitals brings, so the crystal may be unstable against one.", "The values with spin–orbit coupling rest on a further run, with no atom moved and the spins started along c. All the others leave it out. With Pa to Cm we haven't tested the coupling's effect on the formation energy against measurement, and it can differ much between functionals and between programs.", "The hull is built from a list of measured and predicted phases of these elements, in the same method. Most of those were relaxed by a learned potential and then loosely by DFT, which in a few left the potential's cell as it was.", "In our tests the cohesive energies of 22 transition metals missed by 0.4 eV per atom on average, and a compound carries its elements' errors in proportion.", "In our tests the cohesive energies of Th to Cm missed by up to 1 eV per atom.", "The states at the Fermi level are averaged over about 0.1 eV.", "The formation energy leaves out zero-point energy, which matters with so much hydrogen.", "Our list of phases has no other structure of this formula, so none was compared.", "Few compounds of Pa have been made, so a missing competing phase is likelier than usual.", "Protactinium has no stable isotope, so this crystal is radioactive.", "DFT can miss strong correlation in the 5f bands of protactinium, so the real states at the Fermi level may be quite different.", "r²SCAN can give a metal moments that are too large, or that the real one lacks, and can choose the wrong order."], "values": {"formation_energy_eV_per_atom": -0.583, "energy_above_hull_meV_per_atom": 0, "cohesive_energy_eV_per_atom": 4.91, "band_gap_eV": 0.0, "states_at_fermi_level_per_eV_per_atom": 0.34, "unenhanced_sommerfeld_coefficient_mJ_per_K2_per_mol_of_atoms": 0.8, "density_g_per_cm3": 10.94, "volume_Å3_per_atom": 13.8, "magnetic_order": "antiferromagnetic", "kind_of_order_is_decided_in_this_method": true, "net_moment_μB_per_formula_unit": 0.0, "formation_energy_with_spin_orbit_eV_per_atom": -0.6, "band_gap_with_spin_orbit_eV": 0.0, "states_at_fermi_level_with_spin_orbit_per_eV_per_atom": 0.34, "dimensions_of_bonding": 3, "is_polar": false, "nearest_neighbours_Å": {"Co–H": 1.83, "Co–Ge": 2.41, "Pa–H": 2.41}, "neighbours": {"Pa": "3 H at 2.41 Å, 6 Ge at 3.03 Å, 6 Co at 3.03 Å and 2 Pa at 3.66 Å", "Co": "2 H at 1.83 Å (180° apart), 3 Ge at 2.41 Å and 6 Pa at 3.03 Å", "Ge": "3 Co at 2.41 Å and 6 Pa at 3.03 Å", "H": "2 Co at 1.83 Å (180° apart) and 3 Pa at 2.41 Å [HCo₂Pa₃ trigonal bipyramid]"}, "shortest_distances_of_other_pairs_Å": {"Co–Co": 3.66, "Ge–Ge": 3.66}, "lowest_mixture_of_other_formulas": [{"formula": "PaCoGeH2", "space_group": "P6_3/mmc", "share_of_atoms": 0.625, "formation_energy_eV_per_atom": -0.54, "structure_is_from": "our own calculations"}, {"formula": "PaCoGe", "space_group": "Pnma", "share_of_atoms": 0.375, "formation_energy_eV_per_atom": -0.56, "structure_is_by_analogy": true}], "energy_above_that_mixture_meV_per_atom": -36}, "structure": {"cell": {"a": 4.173, "c": 3.66}, "sites": [["Pa", "1a", 0, 0, 0], ["Co", "1d", "1/3", "2/3", 0.5], ["Ge", "1f", "2/3", "1/3", 0.5], ["H", "1c", "1/3", "2/3", 0]], "relaxed_in": "r²SCAN", "before_relaxation": {"source": "a calculated one from the Alexandria database", "space_group": "P-6m2", "cell": {"a": 4.21, "c": 3.586}, "sites": [["Pa", "1a", 0, 0, 0], ["Co", "1d", "1/3", "2/3", 0.5], ["Ge", "1f", "2/3", "1/3", 0.5], ["H", "1c", "1/3", "2/3", 0]]}}, "notes_on_the_results": {"notes": ["Through its 3 H, Pa shares corners with 6 Pa (Pa–H–Pa 120°). That count leaves out Co and Ge.", "The formation energy is relative to tetragonal Pa, ferromagnetic fcc Co (lower in r²SCAN than its usual form), diamond Ge and H₂ molecules.", "The relaxed crystal is itself among the listed phases, one from Alexandria."]}, "run_times": {"relaxation_and_ground_state": ["The learned potential PET-OMat, first guess at the structure, which DFT may not use (4 atoms): 8 s on 4 vCPUs (AMD EPYC).", "r²SCAN single point, 10 runs: from 9 s (4 atoms, 810 k-points, light settings) to 71 s (8 atoms, 500 k-points, spin-polarised, light settings) on 4 vCPUs (Intel Xeon), summing to 3.7 min.", "r²SCAN single point, 2 runs (spin-polarised): 23 s (16 atoms, 360 k-points, light settings) and 30 s (8 atoms, 768 k-points) on 16 vCPUs (Intel Xeon).", "r²SCAN relaxation, 2 runs (4 atoms, 810 k-points): 16 s (6 steps) and 17 s (5 steps) on 4 vCPUs (Intel Xeon).", "r²SCAN relaxation, 2 runs (5 steps): 13 s (4 atoms, 4,608 k-points) and 60 s (8 atoms, 375 k-points, spin-polarised) on 16 vCPUs (Intel Xeon).", "r²SCAN single point with band energies (8 atoms, 768 k-points, bands at 317 k-points, spin-polarised): 44 s on 16 vCPUs (Intel Xeon).", "r²SCAN single point with density of states (8 atoms, 192 k-points, 1,536-point k-mesh for the density of states, spin-polarised): 24 s on 16 vCPUs (Intel Xeon).", "r²SCAN+SOC single point with density of states (8 atoms, 192 k-points, 1,536-point k-mesh for the density of states): 93 s on 16 vCPUs (Intel Xeon).", "Together these used 94 vCPU-minutes."]}}